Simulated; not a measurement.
{"material": "amorphous In₆₁Ga₃₂Zn₇ oxide", "nominal_atomic_percent": {"Ga": 12.98, "In": 24.75, "O": 59.43, "Zn": 2.84}, "how_its_cells_were_made": "The learned potential PET-MAD-S 1.6 cooled 6 melts of about 101 atoms (starting temperature 3300 to 3600 K) at 76 to 240 K/ps, with its pressure corrected to DFT's, to 45% of their starting temperature, and then to 300 K in a few ps. VASP, in r²SCAN+rVV10 without spin, then relaxed each glass's atoms and volume at 0 K. Springs kept the hot anions from pairing. So fast a quench leaves more disorder than a real glass has, and the composition may really crystallise or unmix.", "cell": "Number 2 of 6. One cell's values scatter about the glass's.", "atoms_in_the_cell": {"Ga": 13, "In": 25, "O": 60, "Zn": 3}, "structure": {"method": "A learned potential's quench, last relaxed in r²SCAN+rVV10 by our DFT code.", "cubic_cell_side_angstrom": 10.976, "positions_angstrom": {"Ga": [[0.67, 8.91, 1.45], [6.37, 4.06, 5.8], [6.81, 0.98, 5.78], [4.72, 4.17, 1.3], [9.4, 8.0, 2.63], [4.97, 1.0, 8.15], [8.46, 1.25, 8.69], [8.44, 9.78, 4.52], [2.72, 0.53, 5.97], [4.05, 7.22, 1.47], [2.62, 10.88, 2.23], [3.69, 3.12, 6.46], [8.14, 8.57, 9.46]], "In": [[5.88, 10.04, 2.8], [1.96, 2.52, 0.73], [2.08, 8.33, 7.31], [1.24, 5.4, 2.05], [7.94, 6.02, 0.53], [0.36, 10.03, 4.97], [9.6, 3.35, 0.09], [6.18, 3.8, 9.03], [5.97, 8.94, 6.74], [9.18, 4.7, 7.98], [7.4, 3.12, 2.97], [9.37, 5.18, 4.26], [1.0, 2.15, 7.9], [2.39, 4.89, 9.2], [10.39, 1.67, 2.79], [0.08, 6.92, 10.03], [8.55, 10.47, 0.7], [4.2, 6.23, 6.5], [6.46, 6.84, 3.52], [5.25, 6.99, 9.36], [2.99, 8.24, 4.09], [5.37, 1.3, 0.11], [10.77, 9.92, 8.77], [0.86, 5.33, 6.15], [3.19, 9.84, 10.25]], "O": [[7.2, 4.64, 7.31], [4.59, 4.51, 5.49], [2.44, 9.39, 1.12], [0.16, 3.55, 1.49], [0.87, 0.94, 6.02], [2.22, 4.0, 7.13], [5.27, 2.73, 7.35], [1.92, 9.88, 8.67], [9.61, 5.4, 10.07], [0.44, 5.17, 4.08], [2.75, 9.7, 5.68], [5.52, 7.41, 5.33], [6.35, 2.48, 4.79], [9.63, 7.94, 8.62], [10.57, 3.48, 6.87], [8.08, 8.13, 0.27], [2.7, 6.79, 2.61], [1.44, 3.08, 9.75], [7.95, 4.04, 1.2], [2.37, 6.9, 5.67], [9.17, 1.47, 1.12], [1.71, 5.89, 10.91], [1.2, 6.42, 8.15], [7.99, 9.19, 6.22], [4.17, 8.0, 7.7], [6.67, 8.21, 8.53], [6.57, 10.92, 1.1], [5.52, 2.67, 2.15], [9.26, 3.01, 4.0], [6.58, 1.63, 9.27], [9.86, 8.44, 4.42], [3.09, 1.37, 7.61], [7.2, 4.95, 4.34], [5.42, 5.86, 1.72], [8.54, 10.43, 9.56], [4.81, 8.26, 2.86], [4.32, 5.31, 8.47], [4.78, 3.35, 10.61], [4.12, 0.06, 3.27], [3.32, 0.88, 0.62], [4.81, 10.81, 9.55], [1.32, 1.19, 2.29], [10.92, 7.19, 1.74], [1.47, 9.52, 3.3], [0.13, 9.06, 6.79], [4.2, 7.95, 10.81], [10.41, 0.97, 8.66], [9.97, 9.71, 1.97], [7.55, 8.71, 3.14], [6.65, 5.61, 9.98], [5.5, 0.01, 6.65], [9.72, 5.97, 6.27], [3.32, 2.0, 5.04], [2.96, 4.01, 1.79], [8.25, 1.36, 6.82], [8.7, 3.05, 9.24], [8.49, 6.36, 2.64], [9.74, 0.31, 4.4], [7.04, 0.03, 4.24], [0.21, 8.93, 10.59]], "Zn": [[9.86, 1.89, 5.78], [4.56, 1.96, 3.65], [9.47, 7.91, 6.57]]}}, "density": {"method": "The volume that VASP's r²SCAN+rVV10 gave after the learned potential's quench.", "known_error": "It was 4% from the measured density (root mean square) in 45 oxide glasses and dense films.", "g_per_cm3": 6.2}, "thermal_conductivity": {"method": "Calculated by the harmonic theory of Allen and Feldman, in r²SCAN+rVV10 without spin, by our plane-wave PAW DFT code. That relaxed the cell's atoms again at its volume, to 0.003 eV/Å, and found its force constants by perturbation theory, at 500 eV and Γ. They were interpolated to 4×4×4 wavevectors, with the long-ranged forces of the Born charges. A mode's diffusivity sums its couplings to the others by the heat flux, and we gave that sum's delta function a Gaussian's standard deviation of 1 meV, which is four spacings of the lower half of the modes. The modes have Bose–Einstein statistics, and the structure is frozen at every temperature. Anharmonicity, the long free paths of sound waves, any electrons' heat and a film's interfaces are left out.", "known_error": "It usually reads low, and it failed its check on films. For about 55 bulk oxide glasses at room temperature, it gave a median 0.8 of the measured value, and 0.65 to 1.1 for eight in ten. About a quarter of those were measured as diffusivities, which we multiplied by our own heat capacities. For 19 oxide and nitride films the median was 0.8 too, but that range was 0.5 to 1.6, and it predicted the changes between one laboratory's films no better than assuming none. In–Zn and In–Ga–Zn oxides read 0.45 to 0.75, and no oxide of Hf or Zr could be checked. Other temperatures are nearly unchecked, and the cold values can be much lower still, as Si₃N₄'s was at 100 K.", "at_300_k_w_per_m_k": 0.776, "along_x_y_and_z_at_300_k_w_per_m_k": [0.776, 0.806, 0.747], "by_temperature_w_per_m_k": {"100 K": 0.444, "150 K": 0.579, "200 K": 0.671, "250 K": 0.733, "300 K": 0.776, "400 K": 0.828, "500 K": 0.856, "600 K": 0.872}}, "dielectric_response": {"method": "Perturbation theory in r²SCAN+rVV10 by our DFT code, on a shifted 2×2×2 mesh, with the ions' part from the harmonic modes at Γ. One soft mode can dominate that part in a cell.", "known_error": "These weren't themselves checked against measurements. In 356 oxide cells both constants were a median 2% above those of a method in VASP, whose static constant erred by about 25% against measured oxides. That one was 1.6 to 1.8 times too high for five of nine films with much La or Zr, and only 0.4 to 0.6 of the four highest measured constants, those of Nb₂O₅, SrTa₂O₆, LaLuO₃ and a bismuth borate.", "electronic_dielectric_constant": 4.15, "static_dielectric_constant": 13.5, "mean_born_charges_e": {"Ga": 2.93, "In": 3.21, "O": -2.09, "Zn": 2.23}}, "notes_on_the_results": {"remarks": ["2 of the 6 melts showed Bragg peaks at first, and ended amorphous only when cooled again, faster."]}, "run_times": ["r²SCAN+rVV10 relaxation, perturbation theory with a field and Allen–Feldman sums in our DFT code (101 atoms): 639 s on 16 vCPUs (AMD EPYC)."]}